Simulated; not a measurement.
{"formula": "BiNbO4", "space_group": "Cmc2_1", "property": "spontaneous polarisation and its reversal", "method": {"name": "r²SCAN, by the Berry phase along a path from a relaxed non-polar structure, at 0 K", "program": "The DFT code, with our own scripts for that structure, the path, the branch and the barrier", "known_error": "In our tests on 22 ferroelectric phases, the polarisation at 0 K was typically 28% from the one measured at finite temperature and usually too high, by half or more in all five with barriers under 5 meV per atom. At worst it was 6.6 times the measured one in SrBi₂Ta₂O₉ and 3.5 times in Sn₂P₂S₆, or 1.9 and 2.3 times other published values, which we took up only after seeing those misses. No measurement tests the barrier or the field."}, "notes": ["The polarisation is the change from the reference, a non-polar structure halfway to the reversed crystal, on the one branch that the Berry phase follows over 6 points of a path from there to the crystal, which are interpolated and not relaxed. It is the charge that this route carries, and one that moves other atoms, or turns whole molecules, can give another size or the opposite sign.", "The reference was relaxed with its symmetry held, and is given with its own axes, origin and order of sites.", "The shifts of the crystal's sites run from the reference to the crystal, and are measured from the mean of the O atoms.", "The reference is the top of the path. Another route could be easier.", "The ideal field comes from the path's steepest slope of the energy against the polarisation, with the whole crystal turning over at once. Real crystals switch at far lower fields, by moving the walls between domains, if they don't break down first.", "Where a cation has a lone pair, as Pb, Bi and Sn can, r²SCAN can greatly overstate the polar distortion, as it did in PbTiO₃ and Sn₂P₂S₆.", "The values leave out spin–orbit coupling.", "The remaining notes are on the crystal's structure and ground state.", "With spin–orbit coupling a gap in r²SCAN is usually too narrow, so it needn't be nearer the real one than the gap without."], "caution": "The crystal's structure or ground state is in some doubt; see the notes after the results.", "values": {"spontaneous_polarisation_μC_per_cm2": 47.0, "switching_barrier_upper_bound_meV_per_atom": 8.7, "polar_well_depth_upper_bound_meV_per_atom": 8.7, "ideal_switching_field_upper_bound_MV_per_cm": 3.2, "its_components_along_the_axes_μC_per_cm2": {"c": -47.0}, "quanta_between_branches_μC_per_cm2": {"c": 54.2}, "shifts_along_the_polarisation_Å": {"Bi": 0.39, "Nb": 0.14, "O1": -0.07, "O2": 0.18, "O3": 0.14, "O4": -0.24}, "reference_band_gap_eV": 2.24, "reference_energy_above_the_crystal_meV_per_atom": 8.7, "reference_structure": {"space_group": "Cmcm", "cell": {"a": 3.92, "b": 15.342, "c": 5.635}, "sites": [["Bi", "4c", 0, 0.3049, 0.25], ["Nb", "4c", 0, 0.0846, 0.25], ["O", "4a", 0, 0, 0], ["O", "4c", 0, 0.5959, 0.25], ["O", "8f", 0, 0.1882, 0.0117]]}}, "structure": {"cell": {"a": 3.915, "b": 15.106, "c": 5.645}, "sites": [["Bi", "4a", 0, 0.1923, 0], ["Nb", "4a", 0, 0.4177, 0.0444], ["O", "4a", 0, 0.0933, 0.582], ["O", "4a", 0, 0.3009, 0.276], ["O", "4a", 0, 0.3241, 0.806], ["O", "4a", 0, 0.4805, 0.3622]], "relaxed_in": "r²SCAN", "starting_structure": "a calculated one from the Open Quantum Materials Database"}, "ground_state": {"method": "r²SCAN", "program": "dft", "energy_above_hull_meV_per_atom": 25, "magnetic_order": "none"}, "notes_on_the_results": {"notes": ["The path has a gap at every point that was calculated.", "The remaining notes are on the crystal's structure and ground state.", "The crystal lies 25 meV per atom above another structure of this formula, a measured one (COD 1532718) in space group Pnna.", "Without spin–orbit coupling, a wide gap in r²SCAN of an oxide of Bi is typically within about 10% of the measured edge of absorption."]}, "run_times": {"this_property": ["r²SCAN relaxation (12 atoms, 48 k-points, 8 steps): 23 s on 4 vCPUs (AMD EPYC).", "r²SCAN single point (12 atoms, 240 k-points): 8 s on 4 vCPUs (AMD EPYC).", "r²SCAN single point with band energies, 3 runs (12 atoms, 48 k-points): from 11 s (bands at 22 k-points) to 30 s (bands at 102 k-points) on 4 vCPUs (Intel Xeon), summing to 57 s.", "r²SCAN single point with Berry-phase polarisation, 6 runs (12 atoms, 384 k-points): 99 s to 2.1 min each on 4 vCPUs (Intel Xeon), summing to 12 min.", "Together these used 54 vCPU-minutes."]}}